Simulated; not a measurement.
{"formula": "InGa7As8", "space_group": "F-43m", "property": "point defect", "of": {"defect": "O on As's site", "site": ["As", "16e", 0.1298, 0.1298, 0.1298]}, "method": {"name": "HSE06 supercell at one k-point, with the atoms held where r²SCAN left them after a search in PBEsol, and corrected for its size", "program": "VASP 6.6.1, with our DFT code for the band gap and the permittivities, and pydefect 0.10.1 for the correction", "known_error": "Twenty donors' levels were 0.13 eV from measured ones on average, but the eight deeper than 0.1 eV were 0.3 off and the worst 1.2."}, "notes": ["Only the nearest neighbours are listed, so longer bonds may be left out."], "values": {"host_band_gap_eV": 1.05, "stable_charges": [1, -1], "transition_levels": [{"charges": "+1/-1", "above_valence_band_eV": 0.89, "below_conduction_band_eV": 0.16}]}, "structure": {"cell": {"a": 11.448}, "sites": [["In", "4a", 0, 0, 0], ["Ga", "4b", 0.5, 0.5, 0.5], ["Ga", "24g", 0.0001, 0.25, 0.25], ["As", "16e", 0.1298, 0.1298, 0.1298], ["As", "16e", 0.625, 0.625, 0.625]], "relaxed_in": "r²SCAN", "starting_structure": "an ordered model of a disordered alloy, made by putting other elements into a structure from the Materials Project or the Crystallography Open Database and relaxing it with the learned potential PET-OMat"}, "ground_state": {"method": "r²SCAN", "program": "our DFT code", "energy_above_hull_meV_per_atom": 14, "magnetic_order": "none"}, "notes_on_the_results": {"notes": ["Charges from +1 to −1 were calculated, in a supercell of 64 atoms whose images lie 11.4 Å apart. There, at one mean-value k-point, away from Γ, VASP relaxed eleven defect structures with PBEsol, and then, with r²SCAN, the best at each charge that the defect held. A relaxation stops, often at its first step in the second functional, once it is predicted to gain under 4 meV more in the first or 8 meV in the second, and that gain is counted. One that runs out of steps may have up to 50 meV left. The size correction (after Kumagai and Oba) uses a static permittivity of 14.1. Of two sites it is on the one that is lowest at a charge of +1, by 0.79 eV in PBEsol. Its other charges were started only there, and on another site its levels may differ.", "VASP then ran HSE06 on three of the defect's structures and on the perfect cell, with the atoms held. Those are the states that were stable in r²SCAN or might become so, and the hybrid hasn't tested any other charge. The valence-band top is the perfect cell's highest level, moved by r²SCAN's step from its k-point to the true top, and the gap of 1.1 eV is HSE06's by our DFT code.", "As the Fermi level rises through the gap, the defect's charge goes from +1 to −1. (+1/−1) lies 0.89 eV above the valence-band top and 0.16 eV below the conduction-band bottom. It takes more than one electron at once (negative U), and there the charge 0 lies 0.16 eV higher by a hydrogen-like estimate.", "Counting from the valence-band top, the study from r²SCAN's energies, in the same gap, has (+1/−1) at 0.75 eV.", "At a charge of +1, it has 2 Ga at 1.99 Å and 1 In at 2.23 Å, where As had 3 Ga at 2.45 Å and 1 In at 2.57 Å, and lies 0.5 Å off the site. At a charge of −1, it has 2 Ga at 1.92 Å and 1 In at 2.26 Å, where As had 3 Ga at 2.45 Å and 1 In at 2.57 Å, and lies 0.9 Å off the site, and one In atom has moved 0.9 Å towards the defect's site.", "The remaining notes are on the crystal's structure and ground state.", "At its size, the gap in r²SCAN is typically 20 to 40% too narrow, by our tests, and can be under half the real one."]}, "run_times": {"this_property": ["Our DFT code, r²SCAN single point (16 atoms, 3×3×3 k-mesh): 6 s on 4 vCPUs (AMD EPYC).", "Our DFT code, HSE06 single point (16 atoms, 4×4×4 k-mesh): 68 s on 16 vCPUs (AMD EPYC).", "Our DFT code, r²SCAN single point with band energies (16 atoms, 4×4×4 k-mesh, bands at 4 k-points): 10 s on 4 vCPUs (AMD EPYC).", "Our DFT code, r²SCAN DFPT Γ-point phonons, permittivity and Born charges with their ground state (16 atoms, 5×5×5 k-mesh, 5×5×5 k-mesh for the density and further k-points of its own for the field's response): 1.9 min on 16 vCPUs (AMD EPYC).", "pydefect, finite-size charge corrections, 12 runs: 2 to 4 s each on 4 vCPUs, summing to 34 s.", "Its runs, timed or not, include those on the perfect crystal, and the semilocal search for the defect's structures."]}}